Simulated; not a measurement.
{"formula": "La6FeGa2", "space_group": "P-62m", "property": "electric field gradients and quadrupole couplings", "method": {"name": "r²SCAN", "program": "dft", "known_error": "In our tests on 74 crystals, none a known magnet or with a U, 83 quadrupole couplings lay typically 10% from the measured ones, but small ones can be far off, and in four salts with nearly degenerate d orbitals Fe's Mössbauer splittings were mostly 1.6 to 3 times too large."}, "notes": ["The gradients are for atoms at rest. Vzz is the tensor's principal value of largest size. A coupling is the size of eQVzz/h, for the isotope's tabulated quadrupole moment Q (Stone, IAEA, INDC(NDS)-0833, 2021). A site's number counts its element's sites in the structure's order.", "The remaining notes are on the crystal's structure and ground state.", "r²SCAN puts the magnetic metals Cr, Fe and Co too low in energy beside many of their compounds, so one that has been made can seem unstable, most of all where that element is among its competing phases.", "r²SCAN can give a metal moments that are too large, or that the real one lacks, and can choose the wrong order."], "caution": "Some of these results are doubtful; see the notes after them.", "values": {"sites": {"La1": {"Vzz_1e21_V_per_m2": 14.5, "asymmetry": 0.3, "isotope": "139La", "quadrupole_coupling_size_MHz": 72.4, "highest_NQR_line_MHz": 15.4}, "La2": {"Vzz_1e21_V_per_m2": 3.76, "asymmetry": 0.59, "isotope": "139La", "quadrupole_coupling_size_MHz": 18.7, "highest_NQR_line_MHz": 3.87}, "Fe": {"Vzz_1e21_V_per_m2": -5.82, "asymmetry": 0.14}, "Ga": {"Vzz_1e21_V_per_m2": 0.56, "asymmetry": 0.09, "Vzz_axis": "along c", "isotope": "69Ga", "quadrupole_coupling_size_MHz": 2.33, "highest_NQR_line_MHz": 1.17}}}, "structure": {"cell": {"a": 8.126, "c": 4.64}, "sites": [["La", "3f", 0.42, 0, 0], ["La", "3g", 0.7625, 0, 0.5], ["Fe", "1a", 0, 0, 0], ["Ga", "2d", "1/3", "2/3", 0.5]], "relaxed_in": "r²SCAN", "starting_structure": "a calculated one from the Alexandria database"}, "ground_state": {"method": "r²SCAN", "program": "dft", "energy_above_hull_meV_per_atom": 56, "magnetic_order": "antiferromagnetic"}, "notes_on_the_results": {"notes": ["By Löwdin's projections, Ga's p orbital along the axis of Vzz holds 0.83 electrons, and the two across it 0.80 each on average. These counts move charge from anions to cations, so they compare only between sites with like neighbours, and to about 0.03 electron. In our tests an imbalance of under 0.2 electron followed the gradient poorly.", "At La1, La2 and Fe, a coarser mesh of k-points may change the gradient by up to a quarter, or by 0.04 × 10²¹ V/m² where it is small.", "The gradients are those of the magnetic state, whose order, uneven filling of the orbitals or slight distortion can give a site a gradient or an asymmetry that the structure's symmetry forbids. Where it makes a site's atoms differ, the largest is given. Vzz runs from +13.5 to +14.5 at La1 and from +3.29 to +3.76 at La2. An NQR line leaves out the hyperfine field of that order, which would split it.", "The remaining notes are on the crystal's structure and ground state.", "The crystal's relaxation moved far from the starting structure.", "A non-collinear magnetic order, of which none was calculated, is likely to be lower.", "In its magnetic order, a distortion shifts atoms by up to 0.02 Å, which is averaged out in the structure that is given."]}, "run_times": {"this_property": ["r²SCAN single point with electric field gradients, 2 runs (18 atoms, spin-polarised): 72 s (180 k-points) and 2.1 min (384 k-points) on 16 vCPUs (AMD EPYC).", "r²SCAN single point (18 atoms, 180 k-points, spin-polarised): 94 s on 16 vCPUs (AMD EPYC).", "Together these used 78 vCPU-minutes."]}}